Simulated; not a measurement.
{"formula": "Y6PdBr10", "space_group": "P-1", "property": "band gap under pressure", "method": {"name": "r²SCAN+rVV10, from cells of slightly less and more volume with the shape and atoms relaxed, at 0 K", "program": "dft", "known_error": "In our tests of r²SCAN on nine mostly stiff crystals without moments, the gap's dE/d ln V was on average 1.0 eV from the measured one and its dE/dP 7 meV per GPa, though a soft crystal's error per GPa can be many times that."}, "caution": "The crystal's structure or ground state is in some doubt; see the notes after the results.", "structure": {"cell": {"a": 7.213, "b": 9.058, "c": 9.062, "alpha": 108.76, "beta": 97.17, "gamma": 106.13}, "sites": [["Y", "2i", 0.0227, 0.6912, 0.9009], ["Y", "2i", 0.1254, 0.0423, 0.7455], ["Y", "2i", 0.3742, 0.1437, 0.1847], ["Pd", "1a", 0, 0, 0], ["Br", "2i", 0.0898, 0.371, 0.8206], ["Br", "2i", 0.2016, 0.7288, 0.637], ["Br", "2i", 0.2673, 0.084, 0.4645], ["Br", "2i", 0.373, 0.4702, 0.2781], ["Br", "2i", 0.4479, 0.8182, 0.0881]], "relaxed_in": "r²SCAN+rVV10", "starting_structure": "a calculated one from the Materials Project"}, "values": {"gap_slope_with_pressure_meV_per_GPa": -109, "gap_slope_with_log_volume_eV": 2.36, "least_direct_gap_slope_with_log_volume_eV": 2.53, "hydrostatic_bulk_modulus_GPa": 21.7}, "ground_state": {"method": "r²SCAN+rVV10", "program": "dft", "energy_above_hull_meV_per_atom": 14, "band_gap_eV": 0.44, "magnetic_order": "none"}, "notes_on_the_results": {"notes": ["With 2% less and more volume (steps of 0.02 in ln V), and the shape and atoms relaxed, the pressure changes by +0.47 and −0.40 GPa, which is a bulk modulus of 21.7 GPa. Each 1% of volume changes a by 0.29%, b by 0.23% and c by 0.30%, and the angles too.", "The r²SCAN+rVV10 gap changes by −47 meV when squeezed and by +48 meV when stretched, so dE/d ln V is 2.36 eV and dE/dP is −109.0 meV per GPa.", "The least direct gap changes by −51 meV when squeezed and by +50 meV when stretched, so its dE/d ln V is 2.53 eV and its dE/dP is −116.5 meV per GPa.", "The remaining notes are on the crystal's structure and ground state.", "In r²SCAN+rVV10, a gap as narrow as this crystal's is often half the real one, or less."]}, "run_times": {"this_property": ["r²SCAN+rVV10 relaxation in a fixed cell, 9 runs (17 atoms, 80 k-points): from 23 s (3 steps) to 61 s (4 steps) on 16 vCPUs (AMD EPYC), summing to 6.7 min.", "r²SCAN+rVV10 single point with band energies, 3 runs (17 atoms, 48 k-points): from 17 s to 25 s (both of those: bands at 62 k-points) on 16 vCPUs (AMD EPYC), summing to 60 s.", "Together these used 2.0 vCPU-hours."]}}